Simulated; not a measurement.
{"material": "amorphous Sc₀.₈Si₀.₂O₁.₆ on 4H-SiC", "family": "amorphous insulators on GaN and silicon carbide", "design": {"channel": "4H-SiC", "host": "Sc", "guest": "Si", "share": 0.2, "nitrogen": 0}, "what": "one cell of amorphous Sc₀.₈Si₀.₂O₁.₆", "formula": "Sc32O64Si8", "method": "Quenched from the melt with the learned potential PET-MAD, which also gave the vibrations, and relaxed with its cell in r²SCAN (our DFT code). The gap with vibrations is from one snapshot, so its difference from the gap at rest is noisy. A gap is at Γ. It passes over one filled level for every 20 anions, and up to as many empty ones that are spread over fewer than ten atoms. Our DFT code is version 0.2.0, and VASP is version 6.6.1, in our patched build r10. PET-MAD gives forces in two ways, as the gradient of its energy and by a quicker direct prediction, which needn't agree with it. This cell was quenched with the gradient, and the glasses in the method's own check against measurements with the direct forces. The optical permittivity is from r²SCAN in VASP.", "check_against_measurements": {"summary": "Barriers for holes were compared with 18 photoemission values from three groups, mostly of simple oxides on GaN. A change of insulator within one group's values was 0.63 eV off, against 1.03 eV for predicting no change, but among the metal oxides alone it was hardly better than predicting no change. Barriers for electrons failed the same check (1.6 eV off, no better than no change), and oxynitrides, the interface's own dipole and the other properties are unchecked.", "properties": {"barrier for holes": {"bar": "missed, with an error in a change of 0.63 eV, where 0.5 was allowed and predicting no change gives 1.03", "least_change_taken_as_resolved": "0.65 eV"}}, "failed": {"barrier for electrons": "an error in a change of 1.63 eV, against a bar of 0.50 and 1.60 for predicting no change"}}, "known_limit": "Against 12 measured cases on GaN and SiC, ten of this method's conduction edges were within about 0.8 eV, as often high as low. MgO's was about 3 eV too low, and that of an oxide of Al and Ti 1.5 eV too high. So a change in the barrier for electrons between insulators was no better than predicting none.", "caveats": ["By our own rule, a cell is partly crystallised if its cations' strongest Bragg peak is over half a perfect crystal's. Glassy ones have 0.15 to 0.4 of it, and some lie between.", "The hybrid's gaps of these glasses can miss those of real films by about 2 eV either way. Silica's is 9.9 eV against a measured 8.9 (Afanas'ev and Stesmans, 2000), and MgO's barriers on GaN are 2.3 eV for holes and 0.1 for electrons, against a measured 1.2 and 2.8 (Supardan and colleagues, 2019)."], "quench_ps": 13.8, "partly_crystallised": false, "density_g_cm3": 3.389, "optical_permittivity_zz": 3.687, "gap_ev": {"r2scan": 4.446, "hse06": 5.676, "dielectric_dependent_pbe0": 6.659, "dielectric_dependent_pbe0_with_vibrations": 6.483}, "cations": {"Sc": {"anions_around": 5.906, "median_bond_angstrom": 2.106}, "Si": {"anions_around": 4.0, "median_bond_angstrom": 1.629}}, "largest_force_left_ev_angstrom": 0.052, "structure_from_learned_potential": {"lattice_angstrom": [[10.95, 0.0, 0.0], [0.0, 10.95, 0.0], [0.0, 0.0, 10.95]], "sites_fractional": [["O", 0.9193, 0.4899, 0.4352], ["O", 0.744, 0.3724, 0.9511], ["Sc", 0.6547, 0.6752, 0.4378], ["O", 0.1733, 0.5234, 0.8569], ["Sc", 0.2612, 0.3338, 0.3169], ["Si", 0.0261, 0.2913, 0.2114], ["O", 0.9858, 0.3913, 0.9366], ["O", 0.5428, 0.7539, 0.0307], ["Si", 0.5444, 0.4718, 0.2634], ["O", 0.438, 0.1967, 0.0468], ["O", 0.4004, 0.5171, 0.9333], ["Si", 0.9887, 0.7473, 0.7633], ["Sc", 0.2356, 0.1699, 0.631], ["O", 0.6589, 0.5671, 0.846], ["O", 0.3708, 0.9744, 0.9751], ["Sc", 0.225, 0.935, 0.3663], ["Sc", 0.5031, 0.8808, 0.8891], ["O", 0.3428, 0.169, 0.3025], ["Sc", 0.7613, 0.3901, 0.486], ["O", 0.6289, 0.0007, 0.5987], ["Sc", 0.2852, 0.6563, 0.8224], ["Si", 0.3973, 0.4109, 0.826], ["Sc", 0.198, 0.9226, 0.8999], ["Sc", 0.0364, 0.3424, 0.5037], ["O", 0.7336, 0.1332, 0.0387], ["Sc", 0.3854, 0.7825, 0.5714], ["O", 0.0371, 0.9534, 0.0088], ["O", 0.9466, 0.6095, 0.8003], ["Si", 0.5649, 0.1128, 0.6748], ["O", 0.8747, 0.9759, 0.3865], ["O", 0.8174, 0.8761, 0.1235], ["Si", 0.1886, 0.6338, 0.2696], ["O", 0.5229, 0.3327, 0.8521], ["Sc", 0.6037, 0.2564, 0.0223], ["O", 0.8967, 0.847, 0.821], ["O", 0.5797, 0.0525, 0.355], ["Sc", 0.9273, 0.8434, 0.2751], ["Sc", 0.6893, 0.3841, 0.7666], ["O", 0.5036, 0.064, 0.8], ["O", 0.2671, 0.758, 0.2906], ["O", 0.9039, 0.128, 0.8702], ["Sc", 0.4883, 0.2113, 0.4149], ["Sc", 0.8485, 0.5385, 0.9475], ["O", 0.4798, 0.6432, 0.513], ["Sc", 0.0415, 0.4334, 0.7629], ["O", 0.6811, 0.2068, 0.6962], ["O", 0.738, 0.5997, 0.0944], ["Sc", 0.6844, 0.7628, 0.1603], ["O", 0.2955, 0.7648, 0.9637], ["O", 0.1058, 0.4964, 0.5956], ["O", 0.9698, 0.5842, 0.0776], ["O", 0.2965, 0.3044, 0.8011], ["Sc", 0.1187, 0.4945, 0.0277], ["Sc", 0.2994, 0.5082, 0.5415], ["O", 0.4947, 0.6002, 0.2029], ["O", 0.8631, 0.0202, 0.625], ["O", 0.5791, 0.3981, 0.1387], ["O", 0.1625, 0.0038, 0.2092], ["O", 0.0413, 0.6499, 0.2914], ["Sc", 0.7528, 0.0925, 0.4657], ["O", 0.0787, 0.262, 0.3446], ["O", 0.6609, 0.2538, 0.4236], ["O", 0.3988, 0.504, 0.7061], ["Sc", 0.3475, 0.0773, 0.1402], ["Sc", 0.5714, 0.5537, 0.0135], ["O", 0.3995, 0.9175, 0.4479], ["O", 0.6907, 0.737, 0.6056], ["O", 0.2033, 0.124, 0.0146], ["O", 0.2198, 0.5268, 0.3693], ["O", 0.2376, 0.6858, 0.5732], ["Sc", 0.0501, 0.6419, 0.4934], ["O", 0.8051, 0.712, 0.3137], ["Sc", 0.573, 0.618, 0.6904], ["Sc", 0.3753, 0.7391, 0.1283], ["O", 0.2409, 0.0476, 0.7709], ["Sc", 0.7528, 0.8849, 0.6961], ["O", 0.6529, 0.4748, 0.6078], ["Sc", 0.8777, 0.5495, 0.2392], ["O", 0.6811, 0.9125, 0.8623], ["O", 0.8778, 0.2376, 0.5072], ["O", 0.254, 0.3236, 0.5037], ["Sc", 0.8738, 0.2505, 0.9988], ["O", 0.4216, 0.9224, 0.2144], ["O", 0.9952, 0.1635, 0.1336], ["Sc", 0.8305, 0.9742, 0.9601], ["O", 0.4444, 0.7641, 0.7476], ["O", 0.446, 0.3948, 0.3456], ["O", 0.0722, 0.8391, 0.4039], ["O", 0.131, 0.7794, 0.7962], ["Si", 0.5032, 0.9288, 0.3395], ["O", 0.4512, 0.1716, 0.5937], ["O", 0.2355, 0.5968, 0.1356], ["Sc", 0.8912, 0.1912, 0.6987], ["O", 0.1483, 0.3568, 0.1553], ["O", 0.5933, 0.8119, 0.3295], ["Sc", 0.0024, 0.9494, 0.5289], ["O", 0.1636, 0.0384, 0.5139], ["O", 0.9726, 0.767, 0.6129], ["O", 0.0704, 0.2537, 0.6687], ["Si", 0.095, 0.0605, 0.0902], ["O", 0.6684, 0.5047, 0.3452], ["O", 0.9004, 0.3633, 0.1919], ["Sc", 0.3581, 0.1462, 0.8845], ["O", 0.8647, 0.3781, 0.7115]]}, "structure_after_r2scan": {"lattice_angstrom": [[10.975, -0.176, -0.151], [-0.176, 10.789, 0.018], [-0.151, 0.018, 11.126]], "sites_fractional": [["O", 0.9095, 0.49, 0.4363], ["O", 0.7509, 0.373, 0.9444], ["Sc", 0.6522, 0.6694, 0.4401], ["O", 0.1783, 0.5302, 0.8524], ["Sc", 0.2587, 0.3285, 0.3215], ["Si", 0.026, 0.2925, 0.2074], ["O", 0.9917, 0.3939, 0.9303], ["O", 0.5477, 0.7525, 0.0353], ["Si", 0.545, 0.4635, 0.2566], ["O", 0.4436, 0.2098, 0.0449], ["O", 0.4073, 0.5106, 0.9376], ["Si", 0.9854, 0.752, 0.7652], ["Sc", 0.2315, 0.178, 0.6373], ["O", 0.6604, 0.5682, 0.8469], ["O", 0.383, 0.9879, 0.9714], ["Sc", 0.2154, 0.9418, 0.3712], ["Sc", 0.5038, 0.8783, 0.8943], ["O", 0.3216, 0.1443, 0.305], ["Sc", 0.754, 0.3887, 0.4912], ["O", 0.6207, 0.9981, 0.5919], ["Sc", 0.2799, 0.6721, 0.8045], ["Si", 0.3994, 0.4127, 0.8264], ["Sc", 0.2014, 0.9342, 0.9105], ["Sc", 0.0304, 0.3438, 0.4999], ["O", 0.7368, 0.1341, 0.0344], ["Sc", 0.4017, 0.794, 0.5742], ["O", 0.0274, 0.9524, 0.0005], ["O", 0.9484, 0.6099, 0.8012], ["Si", 0.5633, 0.1111, 0.6681], ["O", 0.8746, 0.979, 0.3938], ["O", 0.8176, 0.884, 0.1287], ["Si", 0.1962, 0.6319, 0.274], ["O", 0.5214, 0.3255, 0.8459], ["Sc", 0.6143, 0.2619, 0.0197], ["O", 0.8896, 0.8446, 0.8205], ["O", 0.5771, 0.0518, 0.3416], ["Sc", 0.9325, 0.8611, 0.2792], ["Sc", 0.6898, 0.3848, 0.7638], ["O", 0.5075, 0.0585, 0.7918], ["O", 0.2642, 0.7662, 0.2901], ["O", 0.9001, 0.1275, 0.8648], ["Sc", 0.4805, 0.197, 0.4134], ["Sc", 0.8528, 0.5433, 0.9468], ["O", 0.4768, 0.6447, 0.515], ["Sc", 0.0417, 0.4398, 0.7587], ["O", 0.6815, 0.2065, 0.6922], ["O", 0.7474, 0.6054, 0.093], ["Sc", 0.6899, 0.7634, 0.1685], ["O", 0.3082, 0.7722, 0.9558], ["O", 0.1023, 0.5058, 0.5866], ["O", 0.9791, 0.5865, 0.0735], ["O", 0.2948, 0.3051, 0.7998], ["Sc", 0.1262, 0.4971, 0.0229], ["Sc", 0.2971, 0.5191, 0.5465], ["O", 0.4952, 0.5942, 0.2008], ["O", 0.8586, 0.0195, 0.6238], ["O", 0.5953, 0.402, 0.135], ["O", 0.0934, 0.9714, 0.2306], ["O", 0.0503, 0.6306, 0.2974], ["Sc", 0.7494, 0.09, 0.4653], ["O", 0.0717, 0.265, 0.3428], ["O", 0.6503, 0.2483, 0.4348], ["O", 0.4024, 0.5059, 0.7087], ["Sc", 0.3696, 0.0799, 0.1368], ["Sc", 0.575, 0.5607, 0.0126], ["O", 0.3984, 0.9192, 0.4363], ["O", 0.69, 0.7386, 0.6039], ["O", 0.2072, 0.0914, 0.052], ["O", 0.2461, 0.5258, 0.3668], ["O", 0.2562, 0.695, 0.605], ["Sc", 0.0214, 0.6422, 0.4881], ["O", 0.8121, 0.7107, 0.3151], ["Sc", 0.5734, 0.6187, 0.6923], ["Sc", 0.3768, 0.7344, 0.1249], ["O", 0.2401, 0.0576, 0.7817], ["Sc", 0.7471, 0.8869, 0.6987], ["O", 0.6512, 0.4778, 0.6086], ["Sc", 0.8837, 0.553, 0.2293], ["O", 0.6802, 0.9106, 0.8628], ["O", 0.8724, 0.2381, 0.5061], ["O", 0.2524, 0.326, 0.5056], ["Sc", 0.8802, 0.2506, 0.9912], ["O", 0.4296, 0.9132, 0.2017], ["O", 0.9953, 0.1639, 0.1278], ["Sc", 0.83, 0.9713, 0.9595], ["O", 0.4573, 0.7672, 0.7486], ["O", 0.4471, 0.3696, 0.3219], ["O", 0.0659, 0.8286, 0.4184], ["O", 0.1261, 0.7916, 0.8015], ["Si", 0.5014, 0.922, 0.3318], ["O", 0.4466, 0.1688, 0.5924], ["O", 0.2365, 0.6002, 0.1385], ["Sc", 0.8882, 0.1922, 0.6972], ["O", 0.1502, 0.3583, 0.1564], ["O", 0.5941, 0.8084, 0.3335], ["Sc", 0.9993, 0.9463, 0.5359], ["O", 0.1616, 0.0385, 0.5209], ["O", 0.9667, 0.7669, 0.6178], ["O", 0.0667, 0.2593, 0.6656], ["Si", 0.08, 0.0433, 0.1043], ["O", 0.6591, 0.4992, 0.3514], ["O", 0.9031, 0.3653, 0.1845], ["Sc", 0.3802, 0.1519, 0.8763], ["O", 0.8628, 0.3811, 0.7069]]}, "run_times": ["r²SCAN and HSE06 on the channel's crystal in our DFT code (8 atoms): 8 s on 16 vCPUs (Intel Xeon).", "melt and quench of the insulator on the channel with PET-MAD, 10 runs (284 atoms): 1,145 to 1,825 s each on 16 vCPUs (AMD EPYC, Intel Xeon).", "r²SCAN relaxation of the stack in our DFT code, 10 runs (380 atoms): 233 to 642 s each on 16 vCPUs (Intel Xeon).", "melt, quench and vibrations of the glass with PET-MAD, on its energy's gradient, 6 runs (104 atoms): 3,682 to 3,884 s each on 4 vCPUs (AMD EPYC).", "r²SCAN relaxation of the glass in our DFT code, 6 runs (104 atoms): 75 to 709 s each on 16 vCPUs (AMD EPYC, Intel Xeon).", "levels of the glass in our DFT code, once with HSE06 and twice with dielectric-dependent PBE0, 6 runs (104 atoms): 273 to 577 s each on 16 vCPUs (AMD EPYC, Intel Xeon)."]}